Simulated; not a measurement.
{"formula": "Y5Rh2Zn", "space_group": "I4/mcm", "property": "electric field gradients and quadrupole couplings", "method": {"name": "r²SCAN", "program": "dft", "known_error": "In our tests on 74 crystals, none a known magnet or with a U, 83 quadrupole couplings lay typically 10% from the measured ones, but small ones can be far off, and in four salts with nearly degenerate d orbitals Fe's Mössbauer splittings were mostly 1.6 to 3 times too large."}, "notes": ["The gradients are for atoms at rest. Vzz is the tensor's principal value of largest size. A coupling is the size of eQVzz/h, for the isotope's tabulated quadrupole moment Q (Stone, IAEA, INDC(NDS)-0833, 2021). A site's number counts its element's sites in the structure's order.", "The gradients are those of the magnetic state, whose order, uneven filling of the orbitals or slight distortion can give a site a gradient or an asymmetry that the structure's symmetry forbids. Where it makes a site's atoms differ, the largest is given. An NQR line leaves out the hyperfine field of that order, which would split it."], "caution": "Some of these results are doubtful; see the notes after them.", "values": {"sites": {"Y1": {"Vzz_1e21_V_per_m2": 5.85, "asymmetry": 0.0}, "Y2": {"Vzz_1e21_V_per_m2": 1.55, "asymmetry": 0.11}, "Rh": {"Vzz_1e21_V_per_m2": -5.8, "asymmetry": 0.32}, "Zn": {"Vzz_1e21_V_per_m2": 1.04, "asymmetry": 0.0, "Vzz_axis": "along c (towards a neighbouring Y)", "isotope": "67Zn", "quadrupole_coupling_size_MHz": 3.06, "highest_NQR_line_MHz": 0.917}}}, "structure": {"cell": {"a": 7.669, "c": 13.351}, "sites": [["Y", "4c", 0, 0, 0], ["Y", "16l", 0.1615, 0.6615, 0.139], ["Rh", "8h", 0.3614, 0.8614, 0], ["Zn", "4a", 0, 0, 0.25]], "relaxed_in": "r²SCAN", "starting_structure": "a calculated one from the Alexandria database"}, "ground_state": {"method": "r²SCAN", "program": "dft", "energy_above_hull_meV_per_atom": 24, "magnetic_order": "ferromagnetic", "kind_of_order_is_decided_in_this_method": false}, "notes_on_the_results": {"notes": ["At Zn, a coarser mesh of k-points changes the gradient by 24%.", "At Y1, Y2 and Rh, a coarser mesh of k-points may change the gradient by up to a quarter, or by 0.04 × 10²¹ V/m² where it is small.", "The remaining notes are on the crystal's structure and ground state.", "The magnetic order is undecided, since a rougher run with opposed spins, which are slight within the atomic spheres, ended near or below parallel spins and wasn't followed up. DFT often gives a metal weak moments that the real one lacks, so this one's may not be real."]}, "run_times": {"this_property": ["r²SCAN single point with electric field gradients, 2 runs (16 atoms, spin-polarised): 53 s (245 k-points) and 2.0 min (600 k-points) on 16 vCPUs (AMD EPYC)."]}}